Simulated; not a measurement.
{"formula": "CrAu5", "space_group": "Cmmm", "property": "plasma frequency and Fermi velocity", "method": {"name": "r²SCAN", "program": "The DFT code and BoltzTraP2 26.3.1", "known_error": "In our tests on 28 metals, its plasma frequencies missed the measured ones by 13% in the median and were mostly too high, most of all in the magnets Fe and FeSn, at 1.7 and 2.6 times the measured."}, "notes": ["BoltzTraP2 interpolated the bands from 3168 irreducible k-points. The sums over the Fermi surface are at 300 K, without spin–orbit coupling. The plasma frequency is Drude's, unscreened. All electrons are taken to have one mean free path λ, which isn't calculated. Correlations that make electrons heavier are left out.", "These are the figures of the magnetic order that is given, and can change much with that order.", "The remaining notes are on the crystal's structure and ground state.", "r²SCAN puts the magnetic metals Cr, Fe and Co too low in energy beside many of their compounds, so one that has been made can seem unstable, most of all where that element is among its competing phases.", "r²SCAN can give a metal moments that are too large, or that the real one lacks, and can choose the wrong order."], "values": {"plasma_frequency_eV": 4.95, "rms_fermi_velocity_1e5_m_per_s": 8.08, "resistivity_times_mean_free_path_1e-16_ohm_m2": 17.2, "lowest_plasma_frequency_eV": 4.53, "highest_plasma_frequency_eV": 5.63, "resistivity_times_mean_free_path_along_best_axis_1e-16_ohm_m2": 13.4, "resistivity_times_mean_free_path_along_worst_axis_1e-16_ohm_m2": 20.3}, "structure": {"cell": {"a": 4.147, "b": 12.376, "c": 4.02}, "sites": [["Cr", "2a", 0, 0, 0], ["Au", "2c", 0.5, 0, 0.5], ["Au", "4i", 0, 0.3366, 0], ["Au", "4j", 0, 0.1636, 0.5]], "relaxed_in": "r²SCAN", "starting_structure": "a calculated one from the Alexandria database"}, "ground_state": {"method": "r²SCAN", "program": "dft", "energy_above_hull_meV_per_atom": 10, "magnetic_order": "antiferromagnetic"}, "notes_on_the_results": {"notes": ["The plasma frequency is 5.63 eV along a, 4.61 along c and 4.53 along b, with a root mean square of 4.95.", "The resistivity times λ is 13.4 × 10⁻¹⁶ Ω m² along a, 19.8 along c and 20.3 along b, with a harmonic mean of 17.2."]}, "run_times": {"this_property": ["r²SCAN single point with band energies, 19 runs (12 atoms, 432 k-points, spin-polarised): from 22 s (bands at 80 k-points) to 45 s (bands at 396 k-points) on 16 vCPUs (AMD EPYC), summing to 12 min.", "BoltzTraP2, band interpolation and Boltzmann transport, 4 runs (12 atoms, 18 bands): from 14 s (80 irreducible k-points) to 36 s (1,200 irreducible k-points) on 4 vCPUs (AMD EPYC), summing to 86 s.", "BoltzTraP2, band interpolation and Boltzmann transport (12 atoms, 18 bands, 3,168 irreducible k-points): 58 s on 32 vCPUs (Intel Xeon).", "Together these used 3.7 vCPU-hours."]}}